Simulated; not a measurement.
{"formula": "LaNbO4", "space_group": "C2/c", "property": "the electronic and static permittivities, Born charges and optical vibrations at Γ", "method": {"name": "the dielectric response, starting from the crystal as relaxed in PBE0", "program": "our DFT code", "run_in": "PBE0", "as_run": ["Our DFT code calculated the response to a field and the vibrations at Γ by perturbation theory in PBE0, for the relaxed crystal. The force constants come from a coarser k-mesh than usual, and are corrected by the change that r²SCAN shows between the two."], "by_quantity": ["birefringence: PBE0, of the electrons alone, at long wavelengths; in size", "refractive index: PBE0, of the electrons alone, at long wavelengths"], "in_general": "Perturbation theory gives the electronic permittivity and, except in most magnets, the Born charges. Where it can't take the ground state's functional, another stands in. Harmonic vibrations give the ions' part. Against measurements, r²SCAN's electronic permittivity was typically 5% off (HSE06's 2%), at worst 31% high or 66% low, and the top frequency 3%. Across 120 crystals, r²SCAN's static permittivity was typically 4% off below 20, and 21% above. Our DFT code gives the electrons' response and force constants. A repeat uses VASP. Our own scripts take slopes where runs give only forces or Berry phases, impose symmetry and sum rules, find the modes, and apply Gonze and Lee's formulas."}, "notes": ["Our DFT code calculated the response to a field and the vibrations at Γ by perturbation theory in PBE0, for the relaxed crystal. The force constants come from a coarser k-mesh than usual, and are corrected by the change that r²SCAN shows between the two."], "structure": {"cell": {"a": 7.384, "b": 11.56, "c": 5.228, "beta": 131.56}, "sites": [["La", "4e", 0, 0.1286, 0.25], ["Nb", "4e", 0, 0.6069, 0.25], ["O", "8f", 0.1485, 0.2959, 0.6587], ["O", "8f", 0.239, 0.4659, 0.1774]], "relaxed_in": "PBE0", "starting_structure": "a measured one from the Crystallography Open Database"}, "values": {"electronic_permittivity": 4.12, "static_permittivity": 23.8, "refractive_index": 2.029, "birefringence": 0.085, "lowest_optical_vibration_at_Γ_in_cm⁻¹": 89, "highest_vibration_at_Γ_without_the_longitudinal_shift_in_cm⁻¹": 826, "highest_vibration_at_Γ_with_the_longitudinal_shift_in_cm⁻¹": 848}, "notes_on_the_results": {"notes": ["Electronic permittivity ε∞, with the ions held: 3.96 along b, and from 4.08 to 4.31 in the plane of a and c, with a mean of 4.12. Well below the gap and above the vibrations, the mean gives a refractive index of 2.029, and the birefringence is 0.085.", "Born charges in e, as means over directions: La +4.50, Nb +5.33 (principal values +4.83, +5.02 and +6.14), O1 −2.44 (principal values −4.22, −1.92 and −1.18), O2 −2.48 (principal values −3.90, −1.86 and −1.68).", "Static permittivity, with the ions free and the cell held: 13.5 along b, and from 15.4 to 42.4 in the plane of a and c, with a mean of 23.8. Of the 19.6 that the ions add to the mean, 10.2 comes from the vibration at 89 cm⁻¹ (kinetic energy 86% O) and 1.75 from that at 162 cm⁻¹ (68% O and 27% La). The polar vibrations' mean frequency, weighted by what each adds and taken over inverse squares, is 115 cm⁻¹.", "Optical vibrations at Γ, without the longitudinal shift, run from 89 to 826 cm⁻¹, and number 33. The lowest one's kinetic energy is 86% O, and the highest one's 97% O. With the field that a long polar wave brings, the highest frequency in any direction is 848 cm⁻¹, and that vibration's kinetic energy is 80% O and 19% Nb."]}, "run_times": {"this_calculation": ["Our DFT code, PBE0 DFPT Γ-point phonons with their ground state (12 atoms, 24 k-points): 5.9 min on 16 vCPUs (AMD EPYC).", "Our DFT code, r²SCAN DFPT Γ-point phonons with their ground state, 2 runs (12 atoms): 7 s (24 k-points) and 16 s (60 k-points) on 16 vCPUs.", "Our DFT code, PBE0 single point (12 atoms, 16 k-points): 6 s on 16 vCPUs (AMD EPYC).", "Our DFT code, PBE0 DFPT permittivity and Born charges with their ground state, 2 runs (12 atoms): 4.7 min (16 k-points) and 7.5 min (60 k-points) on 16 vCPUs.", "Together these used 5.0 vCPU-hours."]}}